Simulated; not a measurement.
{"series": "Y through sheets with one metal vacancy", "what_changes": "the sheet", "about": "These values are gathered from the members' own records, and the series may have further members that aren't given here. A pair of members is compared in the methods that have both. The methods disagree on it if two put it in opposite orders, each by more than any stated margin, and it's otherwise too close to tell if one is within that margin. Signs are counted likewise. A percentage is null where the mean size is within the margin. Agreement between methods doesn't show that they're right.", "quantities": [{"quantity": "the barrier for one neutral atom to pass through, from where it lands on the upper face (0 where it falls into the opening; a low one can hide a deep trap, as it leaves out the energy to get away), in eV", "methods_and_checks": ["Plane-wave PAW DFT in our DFT code, on a neutral, free-standing sheet. r²SCAN+rVV10 (in TaS₂ and NbS₂, rev-vdW-DF2) relaxed the minima and paths, which the learned potential PET-MAD-S 1.6 proposed, and the other functionals are single points at its structures. The barriers are unchecked, as we found no measured one for a metal's passage through a known opening. Against related measurements, mostly on supported sheets or bulk crystals, r²SCAN+rVV10 missed two of our marks. Taking a top under the free atom's energy plus 0.3 eV as passable, it gave 4 of 5 reported outcomes (3 of them inferred with DFT's help), but not the only one that was blocked, Au at bilayer silica. For K on graphene it gave a binding 46% (0.46 eV) stronger, and a height just over 7% lower, than those on graphite, against marks of 25% and 7%. It met our marks on 6 bond lengths in graphene's holes (1.2% off on average; 4 are EXAFS fits of N-doped carbon powders) and on adatoms' sites and magnetism (5 of 6 right, but not Co's site). The search can miss a lower path or minimum. A second one, with other random starts and twice the effort, moved 5 of 58 random cases' barriers by over 0.1 eV: one down by 0.4 eV (53%), and four up by 8 to 14%. Another learned potential led DFT to a barrier over 0.1 eV lower in 2 of 27 (by 4 to 5%), and to such a deeper minimum in 1 of 28 (by 7% of its binding). Cells about twice as large moved 10 barriers by 0.05 eV on average (1.5% of their mean, but 45% of the smallest), and their binding energies by up to 7%, though the cases that depend most on the k-mesh weren't among them. In 4 cases VASP, on the same structures, differed by up to 0.02 eV in the barrier (at most 8%) and up to 0.13 eV in the binding energy (29% of that one)."], "members": [{"member": "monolayer 1H-MoSe₂", "note": "A trap lies on the path, out of which the atom has to climb about 4.1 eV in r²SCAN+rVV10, more than the barrier from above. A negative barrier means that those single points put the top's structure under the landing's, so that they show no barrier at that structure. In r²SCAN+rVV10 the opening holds the atom 8.2 eV more tightly than the perfect sheet does, so getting away costs more than passing.", "r²SCAN+rVV10": 0.14, "HSE06+rVV10": -0.02, "rev-vdW-DF2": 0.19, "RPBE": 0.18}, {"member": "monolayer 1H-MoS₂", "note": "A trap lies on the path, out of which the atom has to climb about 3.5 eV in r²SCAN+rVV10, more than the barrier from above. A negative barrier means that those single points put the top's structure under the landing's, so that they show no barrier at that structure. In r²SCAN+rVV10 the opening holds the atom 8.3 eV more tightly than the perfect sheet does, so getting away costs more than passing.", "r²SCAN+rVV10": 0.11, "HSE06+rVV10": -0.06, "rev-vdW-DF2": 0.14, "RPBE": 0.14}, {"member": "monolayer 1H-MoTe₂", "note": "A trap lies on the path, out of which the atom has to climb about 4.7 eV in r²SCAN+rVV10, more than the barrier from above. In r²SCAN+rVV10 the opening holds the atom 6.9 eV more tightly than the perfect sheet does, so getting away costs more than passing.", "r²SCAN+rVV10": 0.47, "HSE06+rVV10": 0.28, "rev-vdW-DF2": 0.55, "RPBE": 0.55}, {"member": "monolayer 1H-TaS₂", "note": "From above the atom can stop at a height of 2.7 Å, but a way that never rises more than 0.1 eV above that leads on to a minimum that is 1.78 eV lower, in rev-vdW-DF2 on the coarser k-mesh. So that minimum is taken as the landing. In rev-vdW-DF2 the opening holds the atom 3.1 eV more tightly than the perfect sheet does, so getting away costs more than passing.", "rev-vdW-DF2": 0.01, "r²SCAN+rVV10": 0.0, "RPBE": 0.01}, {"member": "monolayer 1H-WS₂", "note": "A trap lies on the path, out of which the atom has to climb about 3.8 eV in r²SCAN+rVV10, more than the barrier from above. In r²SCAN+rVV10 the opening holds the atom 8.5 eV more tightly than the perfect sheet does, so getting away costs more than passing.", "r²SCAN+rVV10": 0.16, "HSE06+rVV10": 0.0, "rev-vdW-DF2": 0.19, "RPBE": 0.21}, {"member": "monolayer 1T-PtSe₂", "note": "A negative barrier means that those single points put the top's structure under the landing's, so that they show no barrier at that structure. In r²SCAN+rVV10 the opening holds the atom 6.2 eV more tightly than the perfect sheet does, so getting away costs more than passing. The finer k-mesh moved r²SCAN+rVV10's binding energy from 10.36 to 10.73 eV, so it probably depends on the cell's size too. On that mesh the guest leaves a band partly filled, which at this coverage costs an energy that a lone atom wouldn't pay. The finer k-mesh moved r²SCAN+rVV10's barrier from 0.04 to -0.06 eV, so it probably depends on the cell's size too.", "r²SCAN+rVV10": -0.06, "HSE06+rVV10": -0.04, "rev-vdW-DF2": -0.08, "RPBE": -0.04}], "agreement": {"margin": 0.1, "all methods": {"on_each_member's_sign": {"agree": 1, "disagree": 0, "too_close_to_tell": 5}, "on_each_pair's_order": {"agree": 8, "disagree": 0, "too_close_to_tell": 7}}, "rev-vdW-DF2 against r²SCAN+rVV10": {"on_each_member's_sign": {"agree": 4, "disagree": 0, "too_close_to_tell": 2}, "on_each_pair's_order": {"agree": 11, "disagree": 0, "too_close_to_tell": 4}, "mean_difference": 0.03, "mean_absolute_difference_as_percent_of_the_mean_size": 23.4, "mean_absolute_difference_in_changes_between_members_as_percent_of_their_mean_size": 19.6}, "RPBE against r²SCAN+rVV10": {"on_each_member's_sign": {"agree": 4, "disagree": 0, "too_close_to_tell": 2}, "on_each_pair's_order": {"agree": 11, "disagree": 0, "too_close_to_tell": 4}, "mean_difference": 0.0383, "mean_absolute_difference_as_percent_of_the_mean_size": 24.5, "mean_absolute_difference_in_changes_between_members_as_percent_of_their_mean_size": 14.2}, "HSE06+rVV10 against r²SCAN+rVV10": {"on_each_member's_sign": {"agree": 1, "disagree": 0, "too_close_to_tell": 4}, "on_each_pair's_order": {"agree": 4, "disagree": 0, "too_close_to_tell": 6}, "mean_difference": -0.132, "mean_absolute_difference_as_percent_of_the_mean_size": 74.5, "mean_absolute_difference_in_changes_between_members_as_percent_of_their_mean_size": 38.7}}}, {"quantity": "the atom's binding energy in the deepest minimum that was found at the opening with the sheet's atoms in their places, from the free atom (positive where it binds), in eV", "methods_and_checks": ["Plane-wave PAW DFT in our DFT code, on a neutral, free-standing sheet. r²SCAN+rVV10 (in TaS₂ and NbS₂, rev-vdW-DF2) relaxed the minima and paths, which the learned potential PET-MAD-S 1.6 proposed, and the other functionals are single points at its structures. The barriers are unchecked, as we found no measured one for a metal's passage through a known opening. Against related measurements, mostly on supported sheets or bulk crystals, r²SCAN+rVV10 missed two of our marks. Taking a top under the free atom's energy plus 0.3 eV as passable, it gave 4 of 5 reported outcomes (3 of them inferred with DFT's help), but not the only one that was blocked, Au at bilayer silica. For K on graphene it gave a binding 46% (0.46 eV) stronger, and a height just over 7% lower, than those on graphite, against marks of 25% and 7%. It met our marks on 6 bond lengths in graphene's holes (1.2% off on average; 4 are EXAFS fits of N-doped carbon powders) and on adatoms' sites and magnetism (5 of 6 right, but not Co's site). The search can miss a lower path or minimum. A second one, with other random starts and twice the effort, moved 5 of 58 random cases' barriers by over 0.1 eV: one down by 0.4 eV (53%), and four up by 8 to 14%. Another learned potential led DFT to a barrier over 0.1 eV lower in 2 of 27 (by 4 to 5%), and to such a deeper minimum in 1 of 28 (by 7% of its binding). Cells about twice as large moved 10 barriers by 0.05 eV on average (1.5% of their mean, but 45% of the smallest), and their binding energies by up to 7%, though the cases that depend most on the k-mesh weren't among them. In 4 cases VASP, on the same structures, differed by up to 0.02 eV in the barrier (at most 8%) and up to 0.13 eV in the binding energy (29% of that one)."], "members": [{"member": "monolayer 1H-MoSe₂", "r²SCAN+rVV10": 10.31, "HSE06+rVV10": 10.93, "rev-vdW-DF2": 9.66, "RPBE": 8.8}, {"member": "monolayer 1H-MoS₂", "r²SCAN+rVV10": 10.91, "HSE06+rVV10": 11.78, "rev-vdW-DF2": 10.27, "RPBE": 9.29}, {"member": "monolayer 1H-MoTe₂", "r²SCAN+rVV10": 8.93, "HSE06+rVV10": 9.36, "rev-vdW-DF2": 8.43, "RPBE": 7.72}, {"member": "monolayer 1H-TaS₂", "rev-vdW-DF2": 9.75, "r²SCAN+rVV10": 10.38, "RPBE": 8.95}, {"member": "monolayer 1H-WS₂", "r²SCAN+rVV10": 10.44, "HSE06+rVV10": 11.15, "rev-vdW-DF2": 9.87, "RPBE": 8.86}, {"member": "monolayer 1T-PtSe₂", "note": "The finer k-mesh moved r²SCAN+rVV10's binding energy from 10.36 to 10.73 eV, so it probably depends on the cell's size too. On that mesh the guest leaves a band partly filled, which at this coverage costs an energy that a lone atom wouldn't pay. The finer k-mesh moved r²SCAN+rVV10's barrier from 0.04 to -0.06 eV, so it probably depends on the cell's size too.", "r²SCAN+rVV10": 10.73, "HSE06+rVV10": 10.88, "rev-vdW-DF2": 9.83, "RPBE": 9.11}], "agreement": {"margin": 0.1, "all methods": {"on_each_member's_sign": {"agree": 6, "disagree": 0}, "on_each_pair's_order": {"agree": 9, "disagree": 1, "too_close_to_tell": 5}}, "rev-vdW-DF2 against r²SCAN+rVV10": {"on_each_member's_sign": {"agree": 6, "disagree": 0}, "on_each_pair's_order": {"agree": 11, "disagree": 0, "too_close_to_tell": 4}, "mean_difference": -0.648, "mean_absolute_difference_as_percent_of_the_mean_size": 6.3, "mean_absolute_difference_in_changes_between_members_as_percent_of_their_mean_size": 20.1}, "RPBE against r²SCAN+rVV10": {"on_each_member's_sign": {"agree": 6, "disagree": 0}, "on_each_pair's_order": {"agree": 12, "disagree": 0, "too_close_to_tell": 3}, "mean_difference": -1.5, "mean_absolute_difference_as_percent_of_the_mean_size": 14.5, "mean_absolute_difference_in_changes_between_members_as_percent_of_their_mean_size": 24.0}, "HSE06+rVV10 against r²SCAN+rVV10": {"on_each_member's_sign": {"agree": 5, "disagree": 0}, "on_each_pair's_order": {"agree": 8, "disagree": 1, "too_close_to_tell": 1}, "mean_difference": 0.556, "mean_absolute_difference_as_percent_of_the_mean_size": 5.4, "mean_absolute_difference_in_changes_between_members_as_percent_of_their_mean_size": 39.3}}}]}